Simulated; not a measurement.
{"series": "Na on Zn in ZnSe", "what_changes": "the dopant's concentration, and with it the shape of its ordered array", "about": "These values are gathered from the members' own records, and the series may have further members that aren't given here. A pair of members is compared in the methods that have both. The methods disagree on it if two put it in opposite orders, each by more than any stated margin, and it's otherwise too close to tell if one is within that margin. Signs are counted likewise. A percentage is null where the mean size is within the margin. Agreement between methods doesn't show that they're right.", "quantities": [{"quantity": "free electrons for each dopant, with holes negative", "methods_and_checks": ["Plane-wave PAW calculations in VASP 6.6.1 (our patched build) of ordered supercells with the undoped lattice, on r²SCAN's structures (with rVV10 in a layered host), with no spin–orbit coupling. Our own script unfolds their bands onto the host's."], "members": [{"member": "1.56% of the Zn sites (3.4×10²⁰ cm⁻³)", "r²SCAN": -1.0, "TASK": -1.0, "LAK": -1.0}, {"member": "3.12% of the Zn sites (6.9×10²⁰ cm⁻³)", "HSE06": -1.0, "r²SCAN": -1.0, "TASK": -1.0, "LAK": -1.0}, {"member": "6.25% of the Zn sites (1.4×10²¹ cm⁻³)", "HSE06": -1.0, "r²SCAN": -1.0, "TASK": -1.0, "LAK": -1.0}], "agreement": {"margin": 0.15, "all methods": {"on_each_member's_sign": {"agree": 3, "disagree": 0}, "on_each_pair's_order": {"agree": 0, "disagree": 0, "too_close_to_tell": 3}}, "TASK against r²SCAN": {"on_each_member's_sign": {"agree": 3, "disagree": 0}, "on_each_pair's_order": {"agree": 0, "disagree": 0, "too_close_to_tell": 3}, "mean_difference": 0.0, "mean_absolute_difference_as_percent_of_the_mean_size": 0.0, "mean_absolute_difference_in_changes_between_members_as_percent_of_their_mean_size": null}, "LAK against r²SCAN": {"on_each_member's_sign": {"agree": 3, "disagree": 0}, "on_each_pair's_order": {"agree": 0, "disagree": 0, "too_close_to_tell": 3}, "mean_difference": 0.0, "mean_absolute_difference_as_percent_of_the_mean_size": 0.0, "mean_absolute_difference_in_changes_between_members_as_percent_of_their_mean_size": null}, "HSE06 against r²SCAN": {"on_each_member's_sign": {"agree": 2, "disagree": 0}, "on_each_pair's_order": {"agree": 0, "disagree": 0, "too_close_to_tell": 1}, "mean_difference": 0.0, "mean_absolute_difference_as_percent_of_the_mean_size": 0.0, "mean_absolute_difference_in_changes_between_members_as_percent_of_their_mean_size": null}}}, {"quantity": "the change in the gap between the host's band edges, at the undoped lattice, in eV", "methods_and_checks": ["Plane-wave PAW calculations in VASP 6.6.1 (our patched build) of ordered supercells with the undoped lattice, on r²SCAN's structures (with rVV10 in a layered host), with no spin–orbit coupling. Our own script unfolds their bands onto the host's. None of these functionals has the carriers' dynamical screening, which narrows a real doped crystal's gap, and only the hybrid has part of their exchange. The gap's narrowing by carriers missed our check: for Si in β-Ga₂O₃ and Zn in GaAs, HSE06 gave only about 12% of that inferred from measurements, and the meta-GGAs about 5%. For 11 isovalent dopants in tetrahedral hosts and In₂O₃, HSE06's change of gap, with the lattice free, always had the measured sign, and a median error of 0.02 eV, or 18% (15 to 34% in the meta-GGAs). It missed our check on the differences between one host's dopants. The array's shape matters. For 147 dopants in two shapes of cell, scaled to one concentration, r²SCAN's change of gap differed by a median of 0.012 eV (28% of it), and for one in ten by over 0.04 eV, or more than its own size. The edges are the host's own, at Γ and at Γ, and each is the mean of any states that the dopant splits, at one k-point of the cell. Its own states, a split-off one or another valley may lie further into the gap."], "members": [{"member": "1.56% of the Zn sites (3.4×10²⁰ cm⁻³)", "r²SCAN": -0.001, "TASK": -0.004, "LAK": -0.006}, {"member": "3.12% of the Zn sites (6.9×10²⁰ cm⁻³)", "HSE06": 0.01, "r²SCAN": 0.031, "TASK": 0.028, "LAK": 0.023}, {"member": "6.25% of the Zn sites (1.4×10²¹ cm⁻³)", "HSE06": 0.086, "r²SCAN": 0.112, "TASK": 0.122, "LAK": 0.094}], "agreement": {"margin": 0.01, "all methods": {"on_each_member's_sign": {"agree": 1, "disagree": 0, "too_close_to_tell": 2}, "on_each_pair's_order": {"agree": 3, "disagree": 0}}, "TASK against r²SCAN": {"on_each_member's_sign": {"agree": 2, "disagree": 0, "too_close_to_tell": 1}, "on_each_pair's_order": {"agree": 3, "disagree": 0}, "mean_difference": 0.00133, "mean_absolute_difference_as_percent_of_the_mean_size": 11.1, "mean_absolute_difference_in_changes_between_members_as_percent_of_their_mean_size": 11.5}, "LAK against r²SCAN": {"on_each_member's_sign": {"agree": 2, "disagree": 0, "too_close_to_tell": 1}, "on_each_pair's_order": {"agree": 3, "disagree": 0}, "mean_difference": -0.0103, "mean_absolute_difference_as_percent_of_the_mean_size": 21.5, "mean_absolute_difference_in_changes_between_members_as_percent_of_their_mean_size": 11.5}, "HSE06 against r²SCAN": {"on_each_member's_sign": {"agree": 1, "disagree": 0, "too_close_to_tell": 1}, "on_each_pair's_order": {"agree": 1, "disagree": 0}, "mean_difference": -0.0235, "mean_absolute_difference_as_percent_of_the_mean_size": 32.9, "mean_absolute_difference_in_changes_between_members_as_percent_of_their_mean_size": 6.2}}}, {"quantity": "the change in the gap once the lattice is free, in eV", "methods_and_checks": ["Plane-wave PAW calculations in VASP 6.6.1 (our patched build) of ordered supercells with the undoped lattice, on r²SCAN's structures (with rVV10 in a layered host), with no spin–orbit coupling. Our own script unfolds their bands onto the host's. None of these functionals has the carriers' dynamical screening, which narrows a real doped crystal's gap, and only the hybrid has part of their exchange. The gap's narrowing by carriers missed our check: for Si in β-Ga₂O₃ and Zn in GaAs, HSE06 gave only about 12% of that inferred from measurements, and the meta-GGAs about 5%. For 11 isovalent dopants in tetrahedral hosts and In₂O₃, HSE06's change of gap, with the lattice free, always had the measured sign, and a median error of 0.02 eV, or 18% (15 to 34% in the meta-GGAs). It missed our check on the differences between one host's dopants. The array's shape matters. For 147 dopants in two shapes of cell, scaled to one concentration, r²SCAN's change of gap differed by a median of 0.012 eV (28% of it), and for one in ten by over 0.04 eV, or more than its own size. The edges are the host's own, at Γ and at Γ, and each is the mean of any states that the dopant splits, at one k-point of the cell. Its own states, a split-off one or another valley may lie further into the gap. To that is added the undoped host's change of gap, in r²SCAN, under the strain that would free the doped cell."], "members": [{"member": "1.56% of the Zn sites (3.4×10²⁰ cm⁻³)", "r²SCAN": -0.02, "TASK": -0.023, "LAK": -0.024}, {"member": "3.12% of the Zn sites (6.9×10²⁰ cm⁻³)", "HSE06": -0.027, "r²SCAN": -0.006, "TASK": -0.009, "LAK": -0.014}, {"member": "6.25% of the Zn sites (1.4×10²¹ cm⁻³)", "HSE06": 0.012, "r²SCAN": 0.038, "TASK": 0.049, "LAK": 0.02}], "agreement": {"margin": 0.01, "all methods": {"on_each_member's_sign": {"agree": 2, "disagree": 0, "too_close_to_tell": 1}, "on_each_pair's_order": {"agree": 2, "disagree": 0, "too_close_to_tell": 1}}, "TASK against r²SCAN": {"on_each_member's_sign": {"agree": 2, "disagree": 0, "too_close_to_tell": 1}, "on_each_pair's_order": {"agree": 3, "disagree": 0}, "mean_difference": 0.00167, "mean_absolute_difference_as_percent_of_the_mean_size": 26.6, "mean_absolute_difference_in_changes_between_members_as_percent_of_their_mean_size": 24.1}, "LAK against r²SCAN": {"on_each_member's_sign": {"agree": 2, "disagree": 0, "too_close_to_tell": 1}, "on_each_pair's_order": {"agree": 2, "disagree": 0, "too_close_to_tell": 1}, "mean_difference": -0.01, "mean_absolute_difference_as_percent_of_the_mean_size": 46.9, "mean_absolute_difference_in_changes_between_members_as_percent_of_their_mean_size": 24.1}, "HSE06 against r²SCAN": {"on_each_member's_sign": {"agree": 1, "disagree": 0, "too_close_to_tell": 1}, "on_each_pair's_order": {"agree": 1, "disagree": 0}, "mean_difference": -0.0235, "mean_absolute_difference_as_percent_of_the_mean_size": 106.8, "mean_absolute_difference_in_changes_between_members_as_percent_of_their_mean_size": 11.4}}}, {"quantity": "the Fermi level's depth into the valence band, in eV", "methods_and_checks": ["Plane-wave PAW calculations in VASP 6.6.1 (our patched build) of ordered supercells with the undoped lattice, on r²SCAN's structures (with rVV10 in a layered host), with no spin–orbit coupling. Our own script unfolds their bands onto the host's. The rise of the absorption edge, or of the Fermi level over the valence edge, missed our check: for 10 donors in oxides and GaN, HSE06's was always above the measured one, by a median of 0.24 eV, or 82%, and the meta-GGAs' by 0.23 to 0.29 eV. It had the right order in 39 of the 41 pairs of one lab's samples that differ by over 0.05 eV. Between two shapes of cell, for 120 donors and acceptors in r²SCAN, the dopant's effect on the Fermi level differed by a median of 0.006 eV (2% of its depth), and for one in ten by over 0.04 eV (9%). Its effect on the mass differed by under 4% of the mass for nine in ten."], "members": [{"member": "1.56% of the Zn sites (3.4×10²⁰ cm⁻³)", "r²SCAN": 0.08, "TASK": 0.081, "LAK": 0.079}, {"member": "3.12% of the Zn sites (6.9×10²⁰ cm⁻³)", "HSE06": 0.131, "r²SCAN": 0.124, "TASK": 0.125, "LAK": 0.122}, {"member": "6.25% of the Zn sites (1.4×10²¹ cm⁻³)", "HSE06": 0.198, "r²SCAN": 0.186, "TASK": 0.187, "LAK": 0.183}], "agreement": {"margin": 0.03, "all methods": {"on_each_member's_sign": {"agree": 3, "disagree": 0}, "on_each_pair's_order": {"agree": 3, "disagree": 0}}, "TASK against r²SCAN": {"on_each_member's_sign": {"agree": 3, "disagree": 0}, "on_each_pair's_order": {"agree": 3, "disagree": 0}, "mean_difference": 0.001, "mean_absolute_difference_as_percent_of_the_mean_size": 0.8, "mean_absolute_difference_in_changes_between_members_as_percent_of_their_mean_size": 0.0}, "LAK against r²SCAN": {"on_each_member's_sign": {"agree": 3, "disagree": 0}, "on_each_pair's_order": {"agree": 3, "disagree": 0}, "mean_difference": -0.002, "mean_absolute_difference_as_percent_of_the_mean_size": 1.5, "mean_absolute_difference_in_changes_between_members_as_percent_of_their_mean_size": 1.9}, "HSE06 against r²SCAN": {"on_each_member's_sign": {"agree": 2, "disagree": 0}, "on_each_pair's_order": {"agree": 1, "disagree": 0}, "mean_difference": 0.0095, "mean_absolute_difference_as_percent_of_the_mean_size": 6.1, "mean_absolute_difference_in_changes_between_members_as_percent_of_their_mean_size": 8.1}}}, {"quantity": "the holes' optical mass, in free electron masses", "methods_and_checks": ["Plane-wave PAW calculations in VASP 6.6.1 (our patched build) of ordered supercells with the undoped lattice, on r²SCAN's structures (with rVV10 in a layered host), with no spin–orbit coupling. Our own script unfolds their bands onto the host's. The masses missed our check against measured plasma energies: for 10 pairs of host and dopant, HSE06's median error was 32%, and the meta-GGAs' 19 to 34%. In HSE06, Mo in In₂O₃ got no mass, and counts as a miss. P in Ge was within 1%, Sn in In₂O₃ about 10% too light, C in GaAs 45% too heavy, and Nb in SrTiO₃ 65% too light. Two labs' masses for Al in ZnO themselves differ by a factor of 1.8. Between two shapes of cell, for 120 donors and acceptors in r²SCAN, the dopant's effect on the Fermi level differed by a median of 0.006 eV (2% of its depth), and for one in ten by over 0.04 eV (9%). Its effect on the mass differed by under 4% of the mass for nine in ten."], "members": [{"member": "1.56% of the Zn sites (3.4×10²⁰ cm⁻³)", "r²SCAN": 0.778, "TASK": 0.787, "LAK": 0.803}, {"member": "3.12% of the Zn sites (6.9×10²⁰ cm⁻³)", "HSE06": 0.73, "r²SCAN": 0.769, "TASK": 0.777, "LAK": 0.791}, {"member": "6.25% of the Zn sites (1.4×10²¹ cm⁻³)", "HSE06": 0.808, "r²SCAN": 0.857, "TASK": 0.87, "LAK": 0.879}], "agreement": {"margin": 0.06, "all methods": {"on_each_member's_sign": {"agree": 3, "disagree": 0}, "on_each_pair's_order": {"agree": 2, "disagree": 0, "too_close_to_tell": 1}}, "TASK against r²SCAN": {"on_each_member's_sign": {"agree": 3, "disagree": 0}, "on_each_pair's_order": {"agree": 2, "disagree": 0, "too_close_to_tell": 1}, "mean_difference": 0.01, "mean_absolute_difference_as_percent_of_the_mean_size": 1.2, "mean_absolute_difference_in_changes_between_members_as_percent_of_their_mean_size": null}, "LAK against r²SCAN": {"on_each_member's_sign": {"agree": 3, "disagree": 0}, "on_each_pair's_order": {"agree": 2, "disagree": 0, "too_close_to_tell": 1}, "mean_difference": 0.023, "mean_absolute_difference_as_percent_of_the_mean_size": 2.9, "mean_absolute_difference_in_changes_between_members_as_percent_of_their_mean_size": null}, "HSE06 against r²SCAN": {"on_each_member's_sign": {"agree": 2, "disagree": 0}, "on_each_pair's_order": {"agree": 1, "disagree": 0}, "mean_difference": -0.044, "mean_absolute_difference_as_percent_of_the_mean_size": 5.4, "mean_absolute_difference_in_changes_between_members_as_percent_of_their_mean_size": 11.4}}}, {"quantity": "the holes' optical mass over that of the undoped host's rigid bands with as many, less one, in %", "methods_and_checks": ["Plane-wave PAW calculations in VASP 6.6.1 (our patched build) of ordered supercells with the undoped lattice, on r²SCAN's structures (with rVV10 in a layered host), with no spin–orbit coupling. Our own script unfolds their bands onto the host's. Between two shapes of cell, for 120 donors and acceptors in r²SCAN, the dopant's effect on the Fermi level differed by a median of 0.006 eV (2% of its depth), and for one in ten by over 0.04 eV (9%). Its effect on the mass differed by under 4% of the mass for nine in ten."], "members": [{"member": "1.56% of the Zn sites (3.4×10²⁰ cm⁻³)", "r²SCAN": 16.0, "TASK": 18.0, "LAK": 16.0}, {"member": "3.12% of the Zn sites (6.9×10²⁰ cm⁻³)", "HSE06": 10.0, "r²SCAN": 12.0, "TASK": 13.0, "LAK": 12.0}, {"member": "6.25% of the Zn sites (1.4×10²¹ cm⁻³)", "HSE06": 18.0, "r²SCAN": 21.0, "TASK": 23.0, "LAK": 20.0}], "agreement": {"margin": 8.0, "all methods": {"on_each_member's_sign": {"agree": 3, "disagree": 0}, "on_each_pair's_order": {"agree": 0, "disagree": 0, "too_close_to_tell": 3}}, "TASK against r²SCAN": {"on_each_member's_sign": {"agree": 3, "disagree": 0}, "on_each_pair's_order": {"agree": 1, "disagree": 0, "too_close_to_tell": 2}, "mean_difference": 1.67, "mean_absolute_difference_as_percent_of_the_mean_size": 10.2, "mean_absolute_difference_in_changes_between_members_as_percent_of_their_mean_size": null}, "LAK against r²SCAN": {"on_each_member's_sign": {"agree": 3, "disagree": 0}, "on_each_pair's_order": {"agree": 0, "disagree": 0, "too_close_to_tell": 3}, "mean_difference": -0.333, "mean_absolute_difference_as_percent_of_the_mean_size": 2.0, "mean_absolute_difference_in_changes_between_members_as_percent_of_their_mean_size": null}, "HSE06 against r²SCAN": {"on_each_member's_sign": {"agree": 2, "disagree": 0}, "on_each_pair's_order": {"agree": 0, "disagree": 0, "too_close_to_tell": 1}, "mean_difference": -2.5, "mean_absolute_difference_as_percent_of_the_mean_size": 15.2, "mean_absolute_difference_in_changes_between_members_as_percent_of_their_mean_size": 11.1}}}, {"quantity": "the rise of the vertical absorption edge with holes, at the undoped lattice, in eV", "methods_and_checks": ["Plane-wave PAW calculations in VASP 6.6.1 (our patched build) of ordered supercells with the undoped lattice, on r²SCAN's structures (with rVV10 in a layered host), with no spin–orbit coupling. Our own script unfolds their bands onto the host's. None of these functionals has the carriers' dynamical screening, which narrows a real doped crystal's gap, and only the hybrid has part of their exchange. The rise of the absorption edge, or of the Fermi level over the valence edge, missed our check: for 10 donors in oxides and GaN, HSE06's was always above the measured one, by a median of 0.24 eV, or 82%, and the meta-GGAs' by 0.23 to 0.29 eV. It had the right order in 39 of the 41 pairs of one lab's samples that differ by over 0.05 eV."], "members": [{"member": "1.56% of the Zn sites (3.4×10²⁰ cm⁻³)", "r²SCAN": 0.156, "TASK": 0.151, "LAK": 0.148}, {"member": "3.12% of the Zn sites (6.9×10²⁰ cm⁻³)", "HSE06": 0.264, "r²SCAN": 0.277, "TASK": 0.269, "LAK": 0.262}, {"member": "6.25% of the Zn sites (1.4×10²¹ cm⁻³)", "HSE06": 0.476, "r²SCAN": 0.488, "TASK": 0.49, "LAK": 0.46}], "agreement": {"margin": 0.03, "all methods": {"on_each_member's_sign": {"agree": 3, "disagree": 0}, "on_each_pair's_order": {"agree": 3, "disagree": 0}}, "TASK against r²SCAN": {"on_each_member's_sign": {"agree": 3, "disagree": 0}, "on_each_pair's_order": {"agree": 3, "disagree": 0}, "mean_difference": -0.00367, "mean_absolute_difference_as_percent_of_the_mean_size": 1.6, "mean_absolute_difference_in_changes_between_members_as_percent_of_their_mean_size": 3.0}, "LAK against r²SCAN": {"on_each_member's_sign": {"agree": 3, "disagree": 0}, "on_each_pair's_order": {"agree": 3, "disagree": 0}, "mean_difference": -0.017, "mean_absolute_difference_as_percent_of_the_mean_size": 5.5, "mean_absolute_difference_in_changes_between_members_as_percent_of_their_mean_size": 6.0}, "HSE06 against r²SCAN": {"on_each_member's_sign": {"agree": 2, "disagree": 0}, "on_each_pair's_order": {"agree": 1, "disagree": 0}, "mean_difference": -0.0125, "mean_absolute_difference_as_percent_of_the_mean_size": 3.3, "mean_absolute_difference_in_changes_between_members_as_percent_of_their_mean_size": 0.5}}}, {"quantity": "the lattice's mean linear strain over the dopants' density, in Å³", "methods_and_checks": ["r²SCAN in VASP 6.6.1 (our patched build): the stress of an ordered supercell, relaxed at the undoped lattice, over the host's stiffness. Against measured lattices, for 17 dopants in Si, Ge, diamond, GaAs, GaSb and two oxides, the median error in the strain over the dopants' density was 0.25 Å³, or 9%, with every sign right, which passed our check. In those oxides, Nb's in SrTiO₃ was 1% too large, and Sn's in In₂O₃ 37% too small. It has no layered host."], "members": [{"member": "1.56% of the Zn sites (3.4×10²⁰ cm⁻³)", "r²SCAN": 4.16}, {"member": "3.12% of the Zn sites (6.9×10²⁰ cm⁻³)", "r²SCAN": 4.2}, {"member": "6.25% of the Zn sites (1.4×10²¹ cm⁻³)", "r²SCAN": 4.15}]}]}